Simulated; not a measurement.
{"fragment": "CH2CCHCCH", "formula": "C5H4", "face": "ScSi(010)", "about": "Part of a network of reactions for the thermal atomic layer deposition of ScSi on itself. The slab was cut from the crystal at rev-vdW-DF2's lattice (a = 3.975, b = 9.870, c = 3.658 Å), and is 7.6 Å thick, with its lowest 50% of atoms held and Sc and Si outermost. In rev-vdW-DF2 it had the lowest surface energy of 26 endings of 9 low-index faces that aren't polar, each in its smallest cell, at chemical potentials midway between those of the film's equilibria with its two neighbouring solids. In rev-vdW-DF2's tests of this slab with Cl, CO and an adatom, a finer k-mesh than the energies' moved an energy of adsorption by up to 0.01 eV (0.6%), a wider cell (where the site was the same) by 0.007 eV (0.3%), and more held layers by 0.02 eV (1.1%), where the percentages are of those energies' mean size. Its low work function can bring the program's warning of density in the vacuum, but 7.5 Å more vacuum moved the energies of HN(CH₃)₂, CH₃ and Br by at most 0.001 eV (0.1% of their binding).", "method": "Plane-wave PAW DFT. rev-vdW-DF2 made the structures and vibrations, from starts that learned potentials proposed, and r²SCAN+rVV10, optB88-vdW and RPBE are single points on those structures. optB88-vdW is close kin to rev-vdW-DF2, so their agreement shows little, and RPBE has no dispersion, so it binds large fragments too weakly. A star marks what is adsorbed. Each fragment is alone in its cell on a clean face, where a film that grows is crowded and rough. Energies are electronic, with no zero-point energy unless they say so. The slab is Sc32Si32, with its lowest 32 atoms held, in a cell of 1.16 nm² by 25 Å, with a dipole correction. Its k-mesh is 2×2 shifted for structures and 3×3 for energies, which are extrapolated from a Gaussian smearing of 0.2 eV. Each energy had a search for lower electronic states. rev-vdW-DF2's also tested for a magnet, and the other methods have spin only where it found one. Free molecules and solids were relaxed in rev-vdW-DF2 too, in cells and meshes of their own, and each method has one cutoff for them and the slab. Atoms count as bonded within 1.22 times the sum of their covalent radii plus 0.1 Å, and hollows of different stacking aren't told apart. Wavenumbers are with the slab held still, so by the reduced mass the stretch of a bond to one of its atoms is too low, by up to about half where that atom is much the lighter.", "search": "The learned potential PET-MAD relaxed 112 starts, which were made by docking it at random sites. It then tried 96 changes to the lowest. Another learned potential relaxed 144 more starts. DFT relaxed 5 of the proposed structures.", "known_errors": ["Against 9 binding energies of H, O and small molecules on Ru, Rh and Ir, derived from measurements, the mean absolute error was 0.33 eV (29% of the mean size) in rev-vdW-DF2, 0.49 (43%) in r²SCAN+rVV10, 0.33 (29%) in optB88-vdW and 0.29 (25%) in RPBE. In rev-vdW-DF2, all of them were too strong. RPBE's error is mostly that of NH₃ and two alkanes, which it binds too weakly or not at all. In rev-vdW-DF2, 7 differences between them of over 0.2 eV (0.61 on average) were 25% off, and 100% had the right sign. So rev-vdW-DF2 missed our pass mark (0.2 eV and 25%, with differences under 50% off and 85% right in sign). Trends between faces are barely tested. No measured case had a halogen, a precursor or a large ligand, or was on Mo or a compound.", "A random 75 early fragments were searched again, about three times as hard and from another seed. In rev-vdW-DF2 that found a state over 0.1 eV lower (3% of a mean formation energy) in 6 of them, by at most 0.8 eV. The larger ones among them had had about 50 to 65 starts on PET-MAD, where later ones have 112."], "first_starts_that_became_something_else_on_PET-MAD": {"cyclo[CCH(CCH2)CH]*": 1, "cyclo[C(CH2)CHCCH]*": 1}, "adsorption_energy_eV": {"reaction": "CH2CCHCCH(g) → CH2CCHCCH*", "rev-vdW-DF2": -3.63, "r²SCAN+rVV10": -3.81, "optB88-vdW": -3.62, "RPBE": -2.3, "range": "1.51 eV, 45% of their mean size (0.19 eV without RPBE)", "signs": "agree"}, "formation_energy_eV": {"reaction": "5 CH4(g) → CH2CCHCCH* + 8 H2(g)", "rev-vdW-DF2": 5.74, "r²SCAN+rVV10": 6.52, "optB88-vdW": 5.62, "RPBE": 7.34, "range": "1.72 eV, 27% of their mean size (0.90 eV without RPBE)", "signs": "agree"}, "desorption": {"about": "Whole, by detailed balance with an ideal gas, assuming that every collision sticks with no barrier, on 15 sites a nm². It may react sooner. The adsorbate's atoms vibrate harmonically on a rigid slab, with imaginary modes and those under 50 cm⁻¹ raised to that, which understates the entropy of what is loosely bound.", "°C": [200, 300, 400], "rev-vdW-DF2_zero_point_change_on_adsorbing_eV": 0.02, "free_energy_of_adsorption_at_10_Pa_eV": {"rev-vdW-DF2": [-2.15, -1.84, -1.53], "r²SCAN+rVV10": [-2.34, -2.03, -1.72], "optB88-vdW": [-2.14, -1.83, -1.52], "RPBE": [-0.83, -0.52, -0.21]}, "log10_rate_constant_per_s": {"rev-vdW-DF2": [-18.9, -12.2, -7.6], "r²SCAN+rVV10": [-20.9, -13.9, -8.9], "optB88-vdW": [-18.8, -12.1, -7.5], "RPBE": [-4.8, -0.6, 2.4], "range": [16.1, 13.3, 11.3], "range_without_RPBE": [2.1, 1.8, 1.4]}}, "in_rev-vdW-DF2": {"bonded": "C to 2 Sc and 1 Si (×2); C to 2 Sc; C to 1 Sc", "bonds_to_the_slab_Å": {"C1–Si(s)": [1.96], "C1–Sc(s)": [2.36, 2.38], "C3–Si(s)": [1.98], "C3–Sc(s)": [2.38, 2.44], "C6–Sc(s)": [2.35, 2.54], "C7–Sc(s)": [2.49]}, "own_bonds_Å": {"C1–H2": 1.1, "C1–C3": 1.44, "C3–C4": 1.41, "C4–H5": 1.1, "C4–C6": 1.43, "C6–C7": 1.4, "C7–H8": 1.1, "C7–H9": 1.1}, "bader_charge_e": -2.78, "bader_charges_e": {"C1": -1.01, "H2": 0.0, "C3": -0.87, "C4": -0.1, "H5": 0.02, "C6": -0.51, "C7": -0.27, "H8": -0.01, "H9": -0.03}, "work_function_eV": {"clean": 2.93, "with_it": 3.28}, "d_band_centre_of_the_bonded_atoms_when_clean_eV": 1.38, "largest_move_of_a_slab_atom_Å": 0.26, "wavenumbers_cm-1": "105 159 194 225 327 338 353 405 424 525 596 644 678 727 790 952 1029 1067 1103 1199 1315 1388 1428 2945 2946 2952 3021", "poses_and_their_eV_above_it_on_the_structures_mesh": [["C to 2 Sc and 1 Si (×2); C to 2 Sc; C to 1 Sc", 0.0], ["C to 2 Sc (×2); C to 2 Sc and 1 Si; C to 1 Sc (×2)", 0.13], ["C to 2 Sc and 1 Si (×2); C to 2 Sc; C to 1 Sc", 0.21], ["C to 2 Sc and 1 Si (×2); C to 1 Sc (×3); H to 1 Sc", 0.44], ["C to 2 Sc (×3); C to 3 Sc and 1 Si; C to 2 Sc and 1 Si; H to 1 Sc", 0.47]], "structure_Å": "C1 0.00 0.00 1.22; H2 0.36 0.33 2.21; C3 -0.94 -1.08 1.11; C4 -1.49 -1.94 2.08; H5 -1.21 -1.83 3.14; C6 -2.53 -2.86 1.72; C7 -3.75 -2.84 2.39; H8 -3.94 -2.14 3.22; H9 -4.45 -3.68 2.33; Si(s) 0.87 0.94 -0.27; Sc(s) -1.83 0.93 0.05; Sc(s) 1.06 -1.77 0.04; Si(s) -1.64 -1.72 -0.62; Sc(s) -4.26 -1.87 0.15; Sc(s) -1.52 -4.31 0.17"}, "run_times": ["a search for a fragment's poses with the learned potential PET-MAD (73 atoms): 484 s on 16 vCPUs (AMD EPYC).", "relaxations with a learned potential, and not DFT (73 atoms): 31 s on one shared H100.", "rev-vdW-DF2 relaxation of a slab, 6 runs (64 to 73 atoms): 66 to 266 s each on 16 vCPUs (AMD EPYC, Intel Xeon).", "rev-vdW-DF2 single point on a slab, with a search for lower electronic states, 3 runs (64 to 73 atoms): 26 to 854 s each on 16 vCPUs (AMD EPYC, Intel Xeon).", "r²SCAN+rVV10 single point on a slab, with a search for lower electronic states, 2 runs (64 to 73 atoms): 99 to 278 s each on 16 vCPUs (AMD EPYC, Intel Xeon).", "optB88-vdW single point on a slab, with a search for lower electronic states, 2 runs (64 to 73 atoms): 34 to 116 s each on 16 vCPUs (AMD EPYC, Intel Xeon).", "RPBE single point on a slab, with a search for lower electronic states, 2 runs (64 to 73 atoms): 48 to 61 s each on 16 vCPUs (Intel Xeon).", "rev-vdW-DF2 force constants of an adsorbate by finite differences in the DFT code, 2 runs (73 atoms): 451 to 641 s each on 16 vCPUs (Intel Xeon)."]}